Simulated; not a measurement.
{"formula": "NiI2", "space_group": "R-3m", "property": "a calculation that gave no result", "of": "a structure, formation energy and energy above competing phases from up to four learned potentials", "method": {"name": "a look by learned potentials, starting from the crystal as relaxed in r²SCAN+U+rVV10 (U = 2.4 eV on Ni)", "program": "UPET 0.3.1; MACE 0.3.16; ASE 3.30", "in_general": "Up to four learned potentials, and not DFT, relax the crystal, its elements and its likeliest competing phases: PET-MAD 1.6 and PET-OMATPES, which learned r²SCAN, and PET-OMat and MACE-MPA-0, which learned PBE. The first that suits it gives the values. None has dispersion or tells magnetic orders apart. For nine in ten dense, nonmagnetic crystals, volume was within 1% of r²SCAN's, and energy above competing phases within 25 meV per atom. ASE relaxes each structure, and our own scripts compare their energies. A gas is taken as a solid, with a fixed correction to r²SCAN's gas in the potentials that learned that functional."}, "notes": ["Its times may leave out other runs that it had begun."], "structure": {"cell": {"a": 3.948, "c": 19.915}, "sites": [["Ni", "3a", 0, 0, 0], ["I", "6c", 0, 0, 0.2555]], "relaxed_in": "r²SCAN+U+rVV10 (U = 2.4 eV on Ni)", "starting_structure": "a calculated one from the Materials Project"}, "notes_on_the_results": {"notes": ["PET-MAD is left out, since it learned from calculations without spin. PET-OMATPES and PET-OMat gave no structure, since the crystal's parts lie further apart than they can feel. MACE-MPA-0 alone isn't relied on, since it can hold a gap open that is too wide. Given the above, the following numbers count as no result, and can be far off. They come from the learned potentials' own relaxations, and not from DFT's. PET-MAD gave a volume of 27.89 Å³ per atom, a formation energy of −0.100 eV per atom and a height of 50 meV per atom above the lowest mixture. PET-OMATPES, which ended with a gap too wide for it to feel across, gave a volume of 31.80 Å³ per atom, a formation energy of −0.348 eV per atom and a height of −174 meV per atom above the lowest mixture. PET-OMat, which ended with a gap too wide for it to feel across, gave a volume of 32.18 Å³ per atom, a formation energy of −0.123 eV per atom and a height of −47 meV per atom above the lowest mixture. MACE-MPA-0 gave a volume of 32.62 Å³ per atom, a formation energy of −0.101 eV per atom and a height of −29 meV per atom above the lowest mixture. In MACE-MPA-0 and PET-OMATPES, the lowest mixture is 89% NiI₃ (from OQMD, space group C2/m) and 11% elemental Ni (space group Fm-3m), by atoms. In PET-MAD and PET-OMat, it is 92% Ni₃I₈ (structure by analogy, space group P4_12_12) and 8% elemental Ni (space group Fm-3m), by atoms."]}, "run_times": {"this_calculation": ["The learned potentials MACE-MPA-0, PET-MAD, PET-OMat and PET-OMATPES, relaxation in each, 8 runs: from 24 s (4 atoms) to 75 s (44 atoms) on 4 vCPUs, summing to 5.4 min."]}}